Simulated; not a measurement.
{"formula": "La2Ge", "space_group": "Pnma", "property": "plasma frequency and Fermi velocity", "method": {"name": "r²SCAN", "program": "The DFT code and BoltzTraP2 26.3.1", "known_error": "In our tests on 28 metals, its plasma frequencies missed the measured ones by 13% in the median and were mostly too high, most of all in the magnets Fe and FeSn, at 1.7 and 2.6 times the measured."}, "notes": ["BoltzTraP2 interpolated the bands from 685 irreducible k-points. The sums over the Fermi surface are at 300 K, without spin–orbit coupling. The plasma frequency is Drude's, unscreened. All electrons are taken to have one mean free path λ, which isn't calculated. Correlations that make electrons heavier are left out.", "These are the figures of the magnetic order that is given, and can change much with that order.", "The remaining notes are on the crystal's structure and ground state.", "r²SCAN can give a metal moments that are too large, or that the real one lacks, and can choose the wrong order."], "caution": "The crystal's structure or ground state is in some doubt; see the notes after the results.", "values": {"plasma_frequency_eV": 1.82, "rms_fermi_velocity_1e5_m_per_s": 2.47, "resistivity_times_mean_free_path_1e-16_ohm_m2": 38.3, "lowest_plasma_frequency_eV": 1.26, "highest_plasma_frequency_eV": 2.25, "resistivity_times_mean_free_path_along_best_axis_1e-16_ohm_m2": 25.3, "resistivity_times_mean_free_path_along_worst_axis_1e-16_ohm_m2": 77.4, "spin_polarisation_of_current_percent": 26}, "structure": {"cell": {"a": 8.279, "b": 4.219, "c": 10.836}, "sites": [["La", "4c", 0.0513, 0.25, 0.1871], ["La", "4c", 0.3172, 0.25, 0.9601], ["Ge", "4c", 0.1555, 0.25, 0.6767]], "relaxed_in": "r²SCAN", "starting_structure": "a calculated one from the Alexandria database"}, "ground_state": {"method": "r²SCAN", "program": "dft", "energy_above_hull_meV_per_atom": 34, "magnetic_order": "ferromagnetic", "kind_of_order_is_decided_in_this_method": false}, "notes_on_the_results": {"notes": ["The plasma frequency is 2.25 eV along b, 1.82 along a and 1.26 along c, with a root mean square of 1.82.", "The resistivity times λ is 25.3 × 10⁻¹⁶ Ω m² along b, 38.4 along a and 77.4 along c, with a harmonic mean of 38.3.", "The mean plasma frequency is 1.45 eV for the majority spin and 1.11 eV for the minority spin, which add in squares. In these sums the two spins have 0.40 and 0.26 states per eV and atom, with root-mean-square velocities of 2.52 and 2.40 × 10⁵ m/s. With one relaxation time, the current's spin polarisation is 26%, in favour of the majority spin.", "The remaining notes are on the crystal's structure and ground state.", "The magnetic order is undecided, since a rougher run with opposed spins, which are slight within the atomic spheres, ended near or below parallel spins and wasn't followed up."]}, "run_times": {"this_property": ["r²SCAN single point with band energies, 7 runs (12 atoms, 216 k-points, spin-polarised): from 55 s (bands at 46 k-points) to 1.9 min (bands at 320 k-points) on 16 vCPUs, summing to 9.7 min.", "BoltzTraP2, band interpolation and Boltzmann transport, 4 runs (12 atoms): from 3 s (15 bands, 46 irreducible k-points) to 7 s (16 bands, 685 irreducible k-points) on 4 vCPUs (AMD EPYC), summing to 19 s.", "Together these used 2.6 vCPU-hours."]}}